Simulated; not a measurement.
{"formula": "Cs2SbCl7", "space_group": "Fm-3m", "property": "band gap", "method": {"name": "HSE06, without phonons or spin–orbit coupling, but for the values that name the coupling", "program": "dft", "known_error": "In our tests on 31 oxides and halides of Zn, Cd, Ga, In, Ge, Sn or Sb, HSE06's gap was nearly always narrower than the measured one, by 0.55 eV on average."}, "notes": ["The change that spin–orbit coupling makes to the gap is from HSE06 made self-consistent with it."], "structure": {"cell": {"a": 10.851}, "sites": [["Cs", "8c", 0.25, 0.25, 0.25], ["Sb", "4a", 0, 0, 0], ["Cl", "4b", 0.5, 0.5, 0.5], ["Cl", "24e", 0.2241, 0, 0]], "relaxed_in": "r²SCAN+rVV10", "starting_structure": "a calculated one from the Alexandria database"}, "values": {"band_gap_eV": 1.35, "gap_type": "indirect", "valence_top_at": "L", "conduction_bottom_at": "Γ", "least_direct_gap_eV": 1.81, "least_direct_gap_at": "X", "band_gap_with_spin_orbit_eV": 1.33, "least_direct_gap_with_spin_orbit_eV": 1.81}, "ground_state": {"method": "r²SCAN+rVV10", "program": "dft", "energy_above_hull_meV_per_atom": 76, "band_gap_eV": 0.88, "band_gap_with_spin_orbit_eV": 0.85, "magnetic_order": "none"}, "run_times": {"this_property": ["HSE06 single point with band energies, 2 runs (10 atoms, bands at 1 k-point): 6 s (16 k-points) and 12 s (4×4×4 k-mesh) on 16 vCPUs (Intel Xeon).", "HSE06+SOC single point with band energies (10 atoms, 16 k-points, bands at 1 k-point): 32 s on 16 vCPUs (AMD EPYC).", "Together these used 13 vCPU-minutes."]}}